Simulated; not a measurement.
{"formula": "V5W6Mo", "space_group": "Immm", "property": "relaxed structure and formation energy", "method": {"name": "r²SCAN", "program": "our DFT code", "known_error": "On alloys and other crystals with few anions or none in our tests, it missed measured formation enthalpies by 0.05 eV per atom and volumes by 1.5% on average. Its competing phases and elements may have used any of our builds. Put on one zero, their energies agreed within 0.13 meV per atom in nine of ten, but about one magnetic run in fifty ended in another state."}, "notes": ["A learned potential took the relaxation's first steps, and DFT finished it. No distortion of lower symmetry was looked for, except any that an order of spins or orbitals brings, so the crystal may be unstable against one.", "The values with spin–orbit coupling rest on a further run, with no atom moved. All the others leave it out. In our tests on six compounds, our DFT code and VASP differed by 0.01 eV per atom on average in the coupling's effect on the formation energy.", "The hull is built from a list of measured and predicted phases of these elements, in the same method. Most of those were relaxed by a learned potential and then loosely by DFT, which in a few left the potential's cell as it was.", "In our tests the cohesive energies of 22 transition metals missed by 0.4 eV per atom on average, and a compound carries its elements' errors in proportion.", "The states at the Fermi level are averaged over about 0.1 eV.", "A label such as V1 counts that element's sites, in the structure's order.", "The formation energy is relative to bcc V, bcc W and bcc Mo.", "Our list of phases has no other structure of this formula, so none was compared."], "structure": {"cell": {"a": 4.359, "b": 6.167, "c": 13.067}, "sites": [["V", "2a", 0, 0, 0], ["V", "4i", 0, 0, 0.3323], ["V", "4j", 0.5, 0, 0.1668], ["W", "4h", 0, 0.2529, 0.5], ["W", "8l", 0, 0.2485, 0.1677], ["Mo", "2d", 0.5, 0, 0.5]], "relaxed_in": "r²SCAN", "before_relaxation": {"source": "a calculated one from the Alexandria database", "space_group": "Immm", "cell": {"a": 4.376, "b": 6.2, "c": 13.171}, "sites": [["V", "2a", 0, 0, 0], ["V", "4i", 0, 0, 0.3323], ["V", "4j", 0.5, 0, 0.1668], ["W", "4h", 0, 0.2534, 0.5], ["W", "8l", 0, 0.2485, 0.1678], ["Mo", "2d", 0.5, 0, 0.5]]}}, "values": {"formation_energy_eV_per_atom": -0.088, "energy_above_hull_meV_per_atom": 12, "cohesive_energy_eV_per_atom": 6.49, "band_gap_eV": 0.0, "states_at_fermi_level_per_eV_per_atom": 0.57, "unenhanced_sommerfeld_coefficient_mJ_per_K2_per_mol_of_atoms": 1.35, "density_g_per_cm3": 13.74, "volume_Å3_per_atom": 14.64, "magnetic_order": "none", "formation_energy_with_spin_orbit_eV_per_atom": -0.078, "band_gap_with_spin_orbit_eV": 0.0, "states_at_fermi_level_with_spin_orbit_per_eV_per_atom": 0.57, "dimensions_of_bonding": 3, "is_polar": false, "nearest_neighbours_Å": {"V–W": 2.64, "W–Mo": 2.68}, "neighbours": {"V1": "8 W (4 at 2.66 and 4 at 2.67 Å), 4 V at 3.08 Å and 2 Mo at 3.08 Å", "V2": "8 W (2 at 2.64, 4 at 2.67 and 2 at 2.69 Å), 4 V (2 at 3.07 and 2 at 3.08 Å) and 2 Mo at 3.09 Å", "V3": "8 W at 2.66 Å and 6 V (2 at 3.07 and 4 at 3.08 Å)", "W1": "6 V (4 at 2.66 and 2 at 2.69 Å), 2 Mo at 2.68 Å and 6 W (1 at 3.05, 4 at 3.09 and 1 at 3.12 Å)", "W2": "7 V (1 at 2.64, 3 at 2.66 and 3 at 2.67 Å), 1 Mo at 2.68 Å and 6 W at 3.06 to 3.10 Å", "Mo": "8 W at 2.68 Å and 6 V (2 at 3.08 and 4 at 3.09 Å)"}, "lowest_mixture_of_other_formulas": [{"formula": "VW2", "space_group": "I4/mmm", "share_of_atoms": 0.542, "formation_energy_eV_per_atom": -0.096, "structure_is_from": "OQMD"}, {"formula": "V4W5", "space_group": "C2/m", "share_of_atoms": 0.25, "formation_energy_eV_per_atom": -0.09, "structure_is_from": "OQMD"}, {"formula": "V3Mo2", "space_group": "R-3m", "share_of_atoms": 0.208, "formation_energy_eV_per_atom": -0.121, "structure_is_by_analogy": true}], "energy_above_that_mixture_meV_per_atom": 12}, "notes_on_the_results": {"notes": ["The relaxed crystal is itself among the listed phases, one from Alexandria.", "No lower state came from starting with parallel or opposed spins."]}, "run_times": {"relaxation_and_ground_state": ["The learned potential PET-OMat, first guess at the structure, which DFT may not use (12 atoms): 10 s on 4 vCPUs (AMD EPYC).", "Our DFT code, r²SCAN single point, 11 runs (12 atoms): from 12 s (200 k-points, light settings) to 33 s (200 k-points, spin-polarised, light settings) on 4 vCPUs (AMD EPYC), summing to 4.2 min.", "Our DFT code, r²SCAN relaxation (12 atoms, 240 k-points, 4 steps): 10 s on 16 vCPUs (AMD EPYC).", "Our DFT code, r²SCAN single point with band energies (12 atoms, 243 k-points, bands at 220 k-points): 17 s on 16 vCPUs (AMD EPYC).", "Our DFT code, r²SCAN single point with density of states (12 atoms, 135 k-points, 1,080-point k-mesh for the density of states): 16 s on 16 vCPUs (AMD EPYC).", "Our DFT code, r²SCAN+SOC single point with density of states (12 atoms, 135 k-points, 1,080-point k-mesh for the density of states): 40 s on 16 vCPUs (AMD EPYC).", "Together these used 39 vCPU-minutes."]}}